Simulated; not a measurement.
{"formula": "Mg4Pd3Au", "space_group": "R-3m", "property": "surface energy and work function", "of": {"face": "(0 0 0 1)", "termination": "half a plane of Au, with Mg at 0.96 Å beneath it as cut"}, "method": {"name": "r²SCAN on a slab", "program": "dft", "known_error": "In our r²SCAN tests, work functions were 0.2 eV too low on average and up to 0.7 (37 faces of 16 crystals), and five elements' mean surface energies within 21% of measurement; compounds' are untested."}, "notes": ["The surface stress is rough: in our test on one face of a metal, it went from 0.8 to 1.9 N/m with the mesh and the thickness.", "The cut leaves half of one plane on each side, and a face that ends in a whole plane can have very different values.", "The cut breaks 22.8 Mg–Au (2.77 to 2.79 Å), 17.1 Mg–Mg (3.23 Å), 17.1 Pd–Au (3.19 Å) and 11.4 Mg–Pd (2.81 Å) bonds per nm², for the two new faces together.", "The slab is bare and stoichiometric. A learned potential (PET-OMat) chose its cut and starting positions, from which r²SCAN relaxed it. A reconstruction may have been missed, and no other thickness was tried.", "The values leave out spin–orbit coupling."], "structure": {"cell": {"a": 4.502, "c": 22.066}, "sites": [["Mg", "6c", 0, 0, 0.1232], ["Mg", "6c", 0, 0, 0.3734], ["Pd", "3a", 0, 0, 0], ["Pd", "6c", 0, 0, 0.2503], ["Au", "3b", 0, 0, 0.5]], "relaxed_in": "r²SCAN", "starting_structure": "a calculated one from the Alexandria database", "slab": {"atoms": 32, "thickness_A": 14.7, "surface_cell": {"a": 4.5, "b": 7.8, "gamma": 90.0}}}, "values": {"surface_energy_J_per_m2": 1.17, "work_function_eV": 4.06, "tensile_surface_stress_averaged_over_directions_N_per_m": 1.5, "outer_atoms_move_out_from_slab_middle_A": {"Au": -0.33}}, "ground_state": {"method": "r²SCAN", "program": "dft", "energy_above_hull_meV_per_atom": 4, "magnetic_order": "none"}, "notes_on_the_results": {"notes": ["Another cut of this face gives 1.22 J/m², as the mean of its two sides."]}, "run_times": {"this_property": ["The learned potential PET-OMat, first guess at the structure, which DFT may not use (8 atoms): 9 s on 4 vCPUs (AMD EPYC).", "The learned potential PET-OMat, screening and relaxations of candidate slabs, 3 runs (at most 112 atoms): from 23 s (1 face) to 2.0 min (15 faces) on 16 vCPUs, summing to 3.3 min.", "r²SCAN relaxation in a fixed cell, 5 runs (cell with vacuum): from 11 s (16 atoms, 64 k-points, 4 steps) to 43 s (48 atoms, 20 k-points, 4 steps) on 16 vCPUs, summing to 2.3 min.", "r²SCAN single point, 7 runs: from 26 s (32 atoms, 84 k-points, cell with vacuum) to 3.5 min (48 atoms, 42 k-points, cell with vacuum) on 16 vCPUs, summing to 11 min.", "r²SCAN single point, 3 runs: from 27 s (16 atoms, 144 k-points, cell with vacuum) to 58 s (8 atoms, 1,428 k-points) on 4 vCPUs (AMD EPYC), summing to 2.0 min.", "Together these used 4.6 vCPU-hours.", "These runs were for 5 cuts of its faces together."]}}